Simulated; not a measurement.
{"series": "Al(CH3O)(CH3)* → Al(CH3O)* + CH3*, on the clean faces of conductors", "what_changes": "the face", "about": "These values are gathered from the members' own records, and the series may have further members that aren't given here. A pair of members is compared in the methods that have both. The methods disagree on it if two put it in opposite orders, each by more than any stated margin, and it's otherwise too close to tell if one is within that margin. Signs are counted likewise. A percentage is null where the mean size is within the margin. Agreement between methods doesn't show that they're right.", "quantities": [{"quantity": "the reaction's energy, in eV", "methods_and_checks": ["Plane-wave PAW DFT. rev-vdW-DF2 made the structures and vibrations, from starts that learned potentials proposed, and r²SCAN+rVV10, optB88-vdW and RPBE are single points on those structures. optB88-vdW is close kin to rev-vdW-DF2, so their agreement shows little, and RPBE has no dispersion, so it binds large fragments too weakly. A star marks what is adsorbed. Each fragment is alone in its cell on a clean face, where a film that grows is crowded and rough. Energies are electronic, with no zero-point energy unless they say so. Against 9 binding energies of H, O and small molecules on Ru, Rh and Ir, derived from measurements, the mean absolute error was 0.33 eV (29% of the mean size) in rev-vdW-DF2, 0.49 (43%) in r²SCAN+rVV10, 0.33 (29%) in optB88-vdW and 0.29 (25%) in RPBE. In rev-vdW-DF2, all of them were too strong. RPBE's error is mostly that of NH₃ and two alkanes, which it binds too weakly or not at all. In rev-vdW-DF2, 7 differences between them of over 0.2 eV (0.61 on average) were 25% off, and 100% had the right sign. So rev-vdW-DF2 missed our pass mark (0.2 eV and 25%, with differences under 50% off and 85% right in sign). Trends between faces are barely tested. No measured case had a halogen, a precursor or a large ligand, or was on Mo or a compound. In all 26 whole reactions that were checked against tabulated enthalpies (of metal halides, carbonyls and RuO₄), all four methods put the way from the gaseous precursor to the film too far uphill, by a mean 1.6 to 1.9 eV a molecule (47% to 57% of the mean size). Their spread doesn't show this error, and how it's shared among the steps is unknown."], "members": [{"member": "Al₃Ta(110)", "rev-vdW-DF2": 0.9, "r²SCAN+rVV10": 1.09, "optB88-vdW": 0.89, "RPBE": 0.92}, {"member": "D0₂₃-ZrAl₃(110)", "rev-vdW-DF2": 0.77, "r²SCAN+rVV10": 0.82, "optB88-vdW": 0.78, "RPBE": 0.78}], "agreement": {"margin": 0.05, "all methods but RPBE": {"on_each_member's_sign": {"agree": 2, "disagree": 0}, "on_each_pair's_order": {"agree": 1, "disagree": 0}}, "all methods": {"on_each_member's_sign": {"agree": 2, "disagree": 0}, "on_each_pair's_order": {"agree": 1, "disagree": 0}}, "r²SCAN+rVV10 against rev-vdW-DF2": {"on_each_member's_sign": {"agree": 2, "disagree": 0}, "on_each_pair's_order": {"agree": 1, "disagree": 0}, "mean_difference": 0.12, "mean_absolute_difference_as_percent_of_the_mean_size": 14.4, "mean_absolute_difference_in_changes_between_members_as_percent_of_their_mean_size": 107.7}, "optB88-vdW against rev-vdW-DF2": {"on_each_member's_sign": {"agree": 2, "disagree": 0}, "on_each_pair's_order": {"agree": 1, "disagree": 0}, "mean_difference": 0.0, "mean_absolute_difference_as_percent_of_the_mean_size": 1.2, "mean_absolute_difference_in_changes_between_members_as_percent_of_their_mean_size": 15.4}, "RPBE against rev-vdW-DF2": {"on_each_member's_sign": {"agree": 2, "disagree": 0}, "on_each_pair's_order": {"agree": 1, "disagree": 0}, "mean_difference": 0.015, "mean_absolute_difference_as_percent_of_the_mean_size": 1.8, "mean_absolute_difference_in_changes_between_members_as_percent_of_their_mean_size": 7.7}}}, {"quantity": "the barrier, as the rise from the reactants to the highest of them, the top and the products, in eV", "methods_and_checks": ["Plane-wave PAW DFT. rev-vdW-DF2 made the structures and vibrations, from starts that learned potentials proposed, and r²SCAN+rVV10, optB88-vdW and RPBE are single points on those structures. optB88-vdW is close kin to rev-vdW-DF2, so their agreement shows little, and RPBE has no dispersion, so it binds large fragments too weakly. A star marks what is adsorbed. Each fragment is alone in its cell on a clean face, where a film that grows is crowded and rough. Energies are electronic, with no zero-point energy unless they say so. Against 15 barriers of small molecules on Ru, Rh, Ir and NiAl, derived from measurements (three are those of functionals that match molecular beams, one of them RPBE), the mean absolute error was 0.41 eV (46% of the mean size) in rev-vdW-DF2, 0.50 (55%) in r²SCAN+rVV10, 0.35 (39%) in optB88-vdW and 0.16 (18%) in RPBE. On average rev-vdW-DF2 put the 7 from the gas 0.56 eV (77%) too low, the 5 splittings on the surface 0.29 eV (31%) too low and the 3 recombinations 0.28 eV (22%) too high. In rev-vdW-DF2, 29 differences between them of over 0.2 eV (0.87 on average) were 58% off, and 86% had the right sign. So rev-vdW-DF2 missed our pass mark (0.2 eV and 25%, with differences under 50% off and 85% right in sign). RPBE met it. Trends between faces are barely tested. No measured case had a halogen, a precursor or a large ligand, or was on Mo or a silicide. In all 26 whole reactions that were checked against tabulated enthalpies (of metal halides, carbonyls and RuO₄), all four methods put the way from the gaseous precursor to the film too far uphill, by a mean 1.6 to 1.9 eV a molecule (47% to 57% of the mean size). Their spread doesn't show this error, and how it's shared among the steps is unknown."], "members": [{"member": "Al₃Ta(110)", "rev-vdW-DF2": 1.0, "r²SCAN+rVV10": 1.09, "optB88-vdW": 1.03, "RPBE": 1.13}, {"member": "D0₂₃-ZrAl₃(110)", "rev-vdW-DF2": 0.92, "r²SCAN+rVV10": 0.94, "optB88-vdW": 0.95, "RPBE": 0.84}], "agreement": {"margin": 0.05, "all methods but RPBE": {"on_each_member's_sign": {"agree": 2, "disagree": 0}, "on_each_pair's_order": {"agree": 1, "disagree": 0}}, "all methods": {"on_each_member's_sign": {"agree": 2, "disagree": 0}, "on_each_pair's_order": {"agree": 1, "disagree": 0}}, "r²SCAN+rVV10 against rev-vdW-DF2": {"on_each_member's_sign": {"agree": 2, "disagree": 0}, "on_each_pair's_order": {"agree": 1, "disagree": 0}, "mean_difference": 0.055, "mean_absolute_difference_as_percent_of_the_mean_size": 5.7, "mean_absolute_difference_in_changes_between_members_as_percent_of_their_mean_size": 87.5}, "optB88-vdW against rev-vdW-DF2": {"on_each_member's_sign": {"agree": 2, "disagree": 0}, "on_each_pair's_order": {"agree": 1, "disagree": 0}, "mean_difference": 0.03, "mean_absolute_difference_as_percent_of_the_mean_size": 3.1, "mean_absolute_difference_in_changes_between_members_as_percent_of_their_mean_size": 0.0}, "RPBE against rev-vdW-DF2": {"on_each_member's_sign": {"agree": 2, "disagree": 0}, "on_each_pair's_order": {"agree": 1, "disagree": 0}, "mean_difference": 0.025, "mean_absolute_difference_as_percent_of_the_mean_size": 10.9, "mean_absolute_difference_in_changes_between_members_as_percent_of_their_mean_size": 262.5}}}]}